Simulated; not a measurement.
{"series": "Ti(N(CH3)2)3(Cp)* (Cp is cyclopentadienyl, C5H5), on the clean faces of conductors", "what_changes": "the face", "about": "These values are gathered from the members' own records, and the series may have further members that aren't given here. A pair of members is compared in the methods that have both. The methods disagree on it if two put it in opposite orders, each by more than any stated margin, and it's otherwise too close to tell if one is within that margin. Signs are counted likewise. A percentage is null where the mean size is within the margin. Agreement between methods doesn't show that they're right.", "quantities": [{"quantity": "the energy of Ti(N(CH3)2)3Cp(g) → Ti(N(CH3)2)3(Cp)*, in eV", "methods_and_checks": ["Plane-wave PAW DFT. rev-vdW-DF2 made the structures and vibrations, from starts that learned potentials proposed, and r²SCAN+rVV10, optB88-vdW and RPBE are single points on those structures. optB88-vdW is close kin to rev-vdW-DF2, so their agreement shows little, and RPBE has no dispersion, so it binds large fragments too weakly. A star marks what is adsorbed. Each fragment is alone in its cell on a clean face, where a film that grows is crowded and rough. Energies are electronic, with no zero-point energy unless they say so. Against 9 binding energies of H, O and small molecules on Ru, Rh and Ir, derived from measurements, the mean absolute error was 0.33 eV (29% of the mean size) in rev-vdW-DF2, 0.49 (43%) in r²SCAN+rVV10, 0.33 (29%) in optB88-vdW and 0.29 (25%) in RPBE. In rev-vdW-DF2, all of them were too strong. RPBE's error is mostly that of NH₃ and two alkanes, which it binds too weakly or not at all. In rev-vdW-DF2, 7 differences between them of over 0.2 eV (0.61 on average) were 25% off, and 100% had the right sign. So rev-vdW-DF2 missed our pass mark (0.2 eV and 25%, with differences under 50% off and 85% right in sign). Trends between faces are barely tested. No measured case had a halogen, a precursor or a large ligand, or was on Mo or a compound. In all 26 whole reactions that were checked against tabulated enthalpies (of metal halides, carbonyls and RuO₄), all four methods put the way from the gaseous precursor to the film too far uphill, by a mean 1.6 to 1.9 eV a molecule (47% to 57% of the mean size). Their spread doesn't show this error, and how it's shared among the steps is unknown."], "members": [{"member": "Al₃Ti(110)", "rev-vdW-DF2": -1.11, "r²SCAN+rVV10": -1.19, "optB88-vdW": -1.23, "RPBE": 0.56}, {"member": "C49-TiSi₂(021)", "rev-vdW-DF2": -1.23, "r²SCAN+rVV10": -1.4, "optB88-vdW": -1.35, "RPBE": 0.46}, {"member": "C54-TiSi₂(111)", "rev-vdW-DF2": -1.24, "r²SCAN+rVV10": -1.36, "optB88-vdW": -1.38, "RPBE": 0.48}, {"member": "C54-TiSi₂(131)", "note": "It has a ring that lies on the slab, and holds its Ti by only one carbon, so it's well on the way to splitting. In DFT 1 of its 4 starts didn't stay whole, and the lowest of those became Ti(N(CH3)2)3* + (Cp)*, so this minimum may be a high and short-lived one, whose energy is no guide to how strongly the face binds it.", "rev-vdW-DF2": -2.07, "r²SCAN+rVV10": -2.11, "optB88-vdW": -2.15, "RPBE": 0.29}, {"member": "TiN(100)", "rev-vdW-DF2": -1.11, "r²SCAN+rVV10": -1.83, "optB88-vdW": -1.47, "RPBE": 1.8}, {"member": "TiSi(210)", "rev-vdW-DF2": -1.19, "r²SCAN+rVV10": -1.27, "optB88-vdW": -1.34, "RPBE": 0.47}, {"member": "γ-TiAl(110)", "rev-vdW-DF2": -1.05, "r²SCAN+rVV10": -1.14, "optB88-vdW": -1.19, "RPBE": 0.54}], "agreement": {"margin": 0.05, "all methods but RPBE": {"on_each_member's_sign": {"agree": 7, "disagree": 0}, "on_each_pair's_order": {"agree": 13, "disagree": 3, "too_close_to_tell": 5}}, "all methods": {"on_each_member's_sign": {"agree": 0, "disagree": 7}, "on_each_pair's_order": {"agree": 12, "disagree": 5, "too_close_to_tell": 4}}, "r²SCAN+rVV10 against rev-vdW-DF2": {"on_each_member's_sign": {"agree": 7, "disagree": 0}, "on_each_pair's_order": {"agree": 13, "disagree": 3, "too_close_to_tell": 5}, "mean_difference": -0.186, "mean_absolute_difference_as_percent_of_the_mean_size": 14.4, "mean_absolute_difference_in_changes_between_members_as_percent_of_their_mean_size": 65.7}, "optB88-vdW against rev-vdW-DF2": {"on_each_member's_sign": {"agree": 7, "disagree": 0}, "on_each_pair's_order": {"agree": 13, "disagree": 3, "too_close_to_tell": 5}, "mean_difference": -0.159, "mean_absolute_difference_as_percent_of_the_mean_size": 12.3, "mean_absolute_difference_in_changes_between_members_as_percent_of_their_mean_size": 26.7}, "RPBE against rev-vdW-DF2": {"on_each_member's_sign": {"agree": 0, "disagree": 7}, "on_each_pair's_order": {"agree": 15, "disagree": 1, "too_close_to_tell": 5}, "mean_difference": 1.94, "mean_absolute_difference_as_percent_of_the_mean_size": 151.1, "mean_absolute_difference_in_changes_between_members_as_percent_of_their_mean_size": 157.3}}}]}